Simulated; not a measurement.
{"material": "amorphous Zn₅₇In₄₃ oxide", "family": "amorphous oxide semiconductors", "design": {"base": "In", "second": "Zn", "second_percent": 57, "third": null, "third_percent": 0, "fourth": null, "fourth_percent": 0}, "nominal_atomic_percent": {"In": 19.41, "O": 54.85, "Zn": 25.73}, "method": "One cell of this glass, which learned potentials quenched from the melt and DFT then relaxed. One cell's values scatter about the glass's. Springs kept the hot anions from pairing. So fast a quench leaves more disorder than a real glass has, and the composition may really crystallise or unmix. VASP then calculated the cells in r²SCAN+rVV10 at one k-point, without spin. A cell counts as relaxed if no force is over 0.15 eV/Å. A learned potential proposes how the ions follow a strain or a field, and directions in which it slides are pinned. That can leave one cell's modulus a fifth too high. The moduli are Voigt's averages, an upper bound. Neighbours are counted within 1.32 times the cation's usual distance to its three nearest anions, and their means are over the cations. The mean bond length averages each kind of bond's median. The formation energy is from the elements' crystals and molecules, whose runs had their own cutoff and k-meshes, with no correction. The electrons' responses are plain r²SCAN's. The spectrum is of independent electrons on a finer mesh, with the empty bands raised by HSE06's shift. Tauc's line is fitted where α is 30,000 to 200,000 per cm, and no gap is given where it ends well below the cells' lowest transitions. The index is at 633 nm, from ε∞ in a finite field, with that spectrum's dispersion.", "check_against_measurements": {"summary": "Against measurements on dense films and bulk glasses of oxides and oxynitrides, this method's mean error, and its root-mean-square error in a change, were: density 1% low and 5% (45 cases); Young's modulus 18% low and 21% (29 cases); index 1% high and 3% (34 cases); dielectric constant κ 3% low and 37% (76 cases); Tauc gap 13% low and 23% (31 cases, and 1 with no value). Over amorphous materials of all sorts, they were 1% high and 2% for 50 bond lengths, and 1% high and 13% for 53 coordination numbers. No formation energy or thermal conductivity was compared.", "properties": {"density": {"bar": "met", "least_change_taken_as_resolved": "12%"}, "Young's modulus": {"bar": "missed, with an error in a change of 21% (23% among films), against a bar of 11% and 64% for predicting no change", "least_change_taken_as_resolved": "26%"}, "refractive index": {"bar": "missed, with an error in a change of 4.1% among films, against a bar of 3.5% and 19% for predicting no change", "least_change_taken_as_resolved": "7%"}, "dielectric constant κ": {"bar": "missed, with an error in a change of 37% (45% among films), against a bar of 15% and 90% for predicting no change", "least_change_taken_as_resolved": "57%"}, "mean bond length": {"bar": "missed, with an error in a change of 2.7% among films, against a bar of 2% and 22% for predicting no change", "least_change_taken_as_resolved": "4%"}, "mean coordination number": {"bar": "missed, with an error in a change of 13% (15% among films), against a bar of 10% and 69% for predicting no change", "least_change_taken_as_resolved": "17%"}}}, "atoms_in_the_cell": {"In": 20, "O": 57, "Zn": 27}, "density_g_per_cm3": 6.305, "youngs_modulus_gpa": 105.2, "mean_coordination": 4.723, "mean_bond_length_angstrom": 2.074, "formation_energy_ev_per_atom": -1.645, "bulk_modulus_gpa": 109.899, "shear_modulus_gpa": 39.24, "failures": [], "structure_from_the_learned_potential": {"cubic_cell_side_angstrom": 10.963, "positions_angstrom": {"In": [[7.182, 1.433, 10.304], [4.661, 1.16, 1.948], [1.822, 1.142, 4.408], [3.587, 6.752, 4.486], [10.096, 4.501, 7.951], [9.69, 3.644, 4.201], [4.386, 5.173, 7.488], [2.675, 9.508, 2.411], [4.159, 3.433, 4.783], [1.995, 3.839, 1.858], [10.814, 6.253, 10.47], [10.717, 1.072, 9.023], [2.068, 9.416, 10.321], [1.548, 9.115, 5.446], [7.111, 4.619, 6.071], [5.095, 9.77, 4.431], [10.628, 6.484, 4.993], [3.425, 6.352, 10.406], [10.066, 8.563, 8.187], [4.229, 8.831, 7.833]], "O": [[6.297, 0.181, 3.088], [10.253, 2.387, 7.476], [1.711, 1.923, 9.224], [3.039, 10.804, 0.846], [2.957, 10.279, 8.529], [0.877, 7.89, 9.431], [9.213, 1.397, 10.537], [8.764, 9.438, 9.723], [3.117, 5.105, 5.817], [2.762, 2.291, 6.241], [6.818, 3.377, 0.021], [5.369, 3.385, 6.527], [4.171, 8.311, 3.167], [6.072, 6.213, 6.959], [6.713, 8.55, 0.933], [9.685, 7.316, 0.868], [8.226, 8.505, 7.012], [1.545, 7.318, 4.294], [6.036, 9.08, 8.747], [10.753, 1.812, 4.382], [7.937, 2.69, 5.35], [3.836, 8.341, 10.678], [7.071, 1.102, 8.232], [0.383, 7.797, 6.62], [9.778, 4.342, 10.317], [0.999, 10.126, 3.611], [7.37, 5.616, 2.163], [9.625, 7.889, 3.829], [1.229, 4.839, 8.1], [6.858, 8.519, 4.074], [8.862, 2.72, 2.428], [10.814, 4.57, 5.817], [1.692, 5.244, 0.024], [3.6, 0.197, 3.614], [3.407, 6.92, 8.281], [10.799, 5.284, 2.98], [3.54, 2.651, 0.788], [0.688, 2.428, 1.206], [3.906, 4.376, 9.314], [2.55, 2.908, 3.628], [1.267, 0.056, 6.201], [5.745, 0.369, 0.238], [5.858, 0.056, 5.936], [9.853, 10.653, 7.69], [9.211, 10.268, 2.008], [9.716, 6.478, 8.615], [5.437, 3.046, 2.935], [4.872, 5.482, 0.665], [5.347, 5.506, 4.289], [3.658, 8.649, 5.824], [8.843, 10.861, 4.84], [2.921, 5.531, 2.692], [8.476, 5.504, 4.765], [1.256, 8.28, 1.437], [8.003, 4.075, 7.947], [0.501, 10.761, 10.533], [7.128, 6.486, 9.934]], "Zn": [[1.606, 3.868, 6.342], [1.318, 6.614, 2.417], [2.437, 0.923, 7.607], [8.221, 7.944, 10.742], [8.452, 8.965, 5.125], [9.602, 0.802, 3.154], [5.452, 9.469, 10.681], [7.171, 3.605, 2.089], [7.651, 10.136, 8.04], [1.934, 1.309, 0.212], [9.196, 6.278, 2.407], [4.897, 3.644, 10.808], [10.273, 0.622, 6.012], [2.029, 3.776, 9.523], [6.947, 6.617, 3.895], [10.628, 8.952, 2.504], [5.592, 1.55, 6.989], [7.867, 4.725, 9.861], [7.325, 9.632, 2.396], [7.192, 0.969, 4.652], [1.491, 6.769, 7.882], [6.336, 6.67, 0.828], [9.888, 2.933, 0.71], [8.34, 2.217, 7.25], [4.802, 4.924, 2.478], [9.653, 10.436, 0.17], [7.086, 7.328, 8.152]]}}, "structure_relaxed_by_dft": {"cubic_cell_side_angstrom": 10.941, "positions_angstrom": {"In": [[7.17, 1.411, 10.271], [4.641, 1.163, 1.952], [1.827, 1.131, 4.419], [3.588, 6.729, 4.483], [10.061, 4.506, 7.931], [9.661, 3.626, 4.202], [4.371, 5.165, 7.497], [2.674, 9.489, 2.409], [4.151, 3.436, 4.783], [1.915, 3.843, 1.905], [10.784, 6.259, 10.438], [10.706, 1.075, 8.986], [2.068, 9.395, 10.309], [1.541, 9.096, 5.425], [7.076, 4.623, 6.043], [5.096, 9.736, 4.428], [10.632, 6.463, 4.967], [3.411, 6.34, 10.411], [10.044, 8.562, 8.155], [4.241, 8.813, 7.802]], "O": [[6.274, 0.178, 3.087], [10.231, 2.399, 7.454], [1.714, 1.922, 9.214], [3.049, 10.791, 0.855], [2.975, 10.253, 8.531], [0.869, 7.888, 9.398], [9.198, 1.404, 10.489], [8.739, 9.428, 9.683], [3.106, 5.103, 5.821], [2.789, 2.28, 6.245], [6.793, 3.35, 0.018], [5.355, 3.385, 6.532], [4.166, 8.281, 3.155], [6.045, 6.22, 6.945], [6.704, 8.536, 0.939], [9.679, 7.323, 0.878], [8.216, 8.487, 6.976], [1.55, 7.309, 4.266], [6.033, 9.06, 8.728], [10.746, 1.816, 4.379], [7.911, 2.695, 5.333], [3.831, 8.321, 10.694], [7.037, 1.107, 8.206], [0.379, 7.778, 6.594], [9.751, 4.352, 10.293], [0.986, 10.111, 3.592], [7.371, 5.585, 2.145], [9.616, 7.853, 3.801], [1.215, 4.834, 8.105], [6.844, 8.491, 4.065], [8.843, 2.701, 2.43], [10.798, 4.562, 5.806], [1.667, 5.249, 0.057], [3.595, 0.19, 3.63], [3.405, 6.915, 8.284], [10.825, 5.23, 2.936], [3.494, 2.669, 0.825], [0.663, 2.396, 1.223], [3.887, 4.364, 9.314], [2.526, 2.908, 3.65], [1.281, 0.047, 6.206], [5.715, 0.381, 0.237], [5.854, 0.027, 5.951], [9.827, 10.643, 7.662], [9.199, 10.248, 1.989], [9.676, 6.483, 8.59], [5.422, 3.022, 2.944], [4.863, 5.469, 0.667], [5.353, 5.474, 4.288], [3.652, 8.621, 5.807], [8.822, 10.846, 4.813], [2.924, 5.508, 2.703], [8.473, 5.49, 4.749], [1.27, 8.275, 1.393], [7.972, 4.081, 7.919], [0.503, 10.738, 10.498], [7.108, 6.479, 9.921]], "Zn": [[1.606, 3.848, 6.351], [1.351, 6.62, 2.38], [2.468, 0.921, 7.614], [8.209, 7.941, 10.719], [8.456, 8.943, 5.092], [9.618, 0.794, 3.136], [5.441, 9.454, 10.662], [7.15, 3.574, 2.078], [7.61, 10.128, 7.971], [1.932, 1.31, 0.22], [9.198, 6.229, 2.385], [4.874, 3.616, 10.798], [10.258, 0.626, 5.99], [2.003, 3.773, 9.542], [6.948, 6.597, 3.866], [10.596, 8.908, 2.45], [5.539, 1.546, 6.973], [7.826, 4.71, 9.842], [7.329, 9.618, 2.396], [7.173, 0.982, 4.637], [1.499, 6.759, 7.856], [6.316, 6.663, 0.837], [9.855, 2.934, 0.699], [8.313, 2.214, 7.234], [4.786, 4.891, 2.467], [9.629, 10.424, 0.153], [7.094, 7.313, 8.137]]}}, "run_times": ["melt and quench on the learned potential PET-MAD-S 1.6 (with VASP's single points, to correct its pressure), 6 runs (102 to 104 atoms): 2,235 to 7,407 s each on 16 vCPUs (AMD EPYC, Intel Xeon).", "r²SCAN+rVV10 relaxation in VASP, 6 runs (102 to 104 atoms): 752 to 9,652 s each on 16 vCPUs (AMD EPYC, Intel Xeon).", "r²SCAN response to a field in VASP, 4 runs (102 to 104 atoms): 2,136 to 3,330 s each on 16 vCPUs (AMD EPYC, Intel Xeon).", "r²SCAN+rVV10 force constants in VASP, 4 runs (102 to 104 atoms): 1,562 to 2,248 s each on 16 vCPUs (AMD EPYC, Intel Xeon).", "r²SCAN+rVV10 elastic constants in VASP, 6 runs (102 to 104 atoms): 2,615 to 5,811 s each on 16 vCPUs (AMD EPYC, Intel Xeon).", "HSE06 levels in VASP, 4 runs (102 to 104 atoms): 309 to 419 s each on 16 vCPUs (AMD EPYC, Intel Xeon).", "r²SCAN optical spectrum in VASP, 4 runs (102 to 104 atoms): 1,639 to 2,795 s each on 16 vCPUs (AMD EPYC, Intel Xeon)."]}